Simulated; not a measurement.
{"formula": "VCr2Fe", "space_group": "F-43m", "property": "plasma frequency and Fermi velocity", "method": {"name": "r²SCAN", "program": "The DFT code and BoltzTraP2 26.3.1", "known_error": "In our tests on 28 metals, its plasma frequencies missed the measured ones by 13% in the median and were mostly too high, most of all in the magnets Fe and FeSn, at 1.7 and 2.6 times the measured."}, "notes": ["BoltzTraP2 interpolated the bands from 145 irreducible k-points. The sums over the Fermi surface are at 300 K, without spin–orbit coupling. The plasma frequency is Drude's, unscreened. All electrons are taken to have one mean free path λ, which isn't calculated. Correlations that make electrons heavier are left out.", "These are the figures of the magnetic order that is given, and can change much with that order.", "The remaining notes are on the crystal's structure and ground state.", "r²SCAN puts the magnetic metals Cr, Fe and Co too low in energy beside many of their compounds, so one that has been made can seem unstable, most of all where that element is among its competing phases.", "r²SCAN can give a metal moments that are too large, or that the real one lacks, and can choose the wrong order."], "values": {"plasma_frequency_eV": 3.5, "rms_fermi_velocity_1e5_m_per_s": 3.69, "resistivity_times_mean_free_path_1e-16_ohm_m2": 15.4, "spin_polarisation_of_current_percent": 67}, "structure": {"cell": {"a": 5.921}, "sites": [["V", "4a", 0, 0, 0], ["Cr", "4b", 0.5, 0.5, 0.5], ["Cr", "4c", 0.25, 0.25, 0.25], ["Fe", "4d", 0.75, 0.75, 0.75]], "relaxed_in": "r²SCAN", "starting_structure": "a calculated one from the Open Quantum Materials Database"}, "ground_state": {"method": "r²SCAN", "program": "dft", "energy_above_hull_meV_per_atom": 118, "magnetic_order": "ferrimagnetic"}, "notes_on_the_results": {"notes": ["The mean plasma frequency is 3.21 eV for the majority spin and 1.42 eV for the minority spin, which add in squares. In these sums the two spins have 0.37 and 0.08 states per eV and atom, with root-mean-square velocities of 3.73 and 3.50 × 10⁵ m/s. With one relaxation time, the current's spin polarisation is 67%, in favour of the majority spin."]}, "run_times": {"this_property": ["r²SCAN single point with band energies, 3 runs (4 atoms, 16×16×16 k-mesh, spin-polarised): from 27 s (bands at 56 k-points) to 63 s (bands at 320 k-points) on 4 vCPUs (Intel Xeon), summing to 2.0 min.", "BoltzTraP2, band interpolation and Boltzmann transport, 2 runs (4 atoms): 7 s (10 bands, 56 irreducible k-points) and 7 s (11 bands, 145 irreducible k-points) on 4 vCPUs (AMD EPYC).", "Together these used 8.8 vCPU-minutes."]}}